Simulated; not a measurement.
{"formula": "Mg3Rh4B2", "space_group": "P2/m", "property": "electric field gradients and quadrupole couplings", "method": {"name": "r²SCAN", "program": "dft", "known_error": "In our tests on 74 crystals, 83 quadrupole couplings of various elements lay typically 10% from the measured ones, and within 25% four times in five, though small ones can be far off."}, "notes": ["The gradients are for atoms at rest. Vzz is the tensor's principal value of largest size. A coupling is the size of eQVzz/h, for the isotope's tabulated quadrupole moment Q (Stone, IAEA, INDC(NDS)-0833, 2021). A site's number counts its element's sites in the structure's order."], "structure": {"cell": {"a": 6.417, "b": 2.918, "c": 6.692, "beta": 111.1}, "sites": [["Mg", "1a", 0, 0, 0], ["Mg", "2m", 0.2722, 0, 0.4701], ["Rh", "2n", 0.1169, 0.5, 0.7226], ["Rh", "2n", 0.4086, 0.5, 0.1626], ["B", "2m", 0.3528, 0, 0.894]], "relaxed_in": "r²SCAN", "starting_structure": "a calculated one from the Open Quantum Materials Database"}, "values": {"sites": {"Mg1": {"Vzz_1e21_V_per_m2": -0.53, "asymmetry": 0.66, "isotope": "25Mg", "quadrupole_coupling_size_MHz": 2.54, "highest_NQR_line_MHz": 0.711}, "Mg2": {"Vzz_1e21_V_per_m2": -0.63, "asymmetry": 0.33, "isotope": "25Mg", "quadrupole_coupling_size_MHz": 3.02, "highest_NQR_line_MHz": 0.887}, "Rh1": {"Vzz_1e21_V_per_m2": 5.01, "asymmetry": 0.03}, "Rh2": {"Vzz_1e21_V_per_m2": -1.47, "asymmetry": 0.64}, "B": {"Vzz_1e21_V_per_m2": 0.35, "asymmetry": 0.03, "Vzz_axis": "at 90° to its shortest bond (to B)", "isotope": "11B", "quadrupole_coupling_size_MHz": 0.346, "highest_NQR_line_MHz": 0.173}}}, "ground_state": {"method": "r²SCAN", "program": "dft", "energy_above_hull_meV_per_atom": 23, "magnetic_order": "none"}, "notes_on_the_results": {"notes": ["By Löwdin's projections, B's p orbital along the axis of Vzz holds 0.91 electrons, and the two across it 0.86 each on average. These counts move charge from anions to cations, so they compare only between sites with like neighbours, and to about 0.03 electron. In our tests an imbalance of under 0.2 electron followed the gradient poorly.", "At Mg1, Mg2, Rh1 and Rh2, a coarser mesh of k-points may change the gradient by up to a quarter, or by 0.04 × 10²¹ V/m² where it is small."]}, "run_times": {"this_property": ["r²SCAN single point with electric field gradients, 2 runs (9 atoms): 16 s (1,540 k-points) and 28 s (3,388 k-points) on 16 vCPUs (AMD EPYC).", "r²SCAN single point (9 atoms, 784 k-points): 14 s on 16 vCPUs (AMD EPYC).", "Together these used 15 vCPU-minutes."]}}